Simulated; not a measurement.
{"formula": "CrMn2Pt", "space_group": "P4/mmm", "property": "relaxed structure and formation energy", "method": {"name": "r²SCAN", "program": "dft", "known_error": "On magnetic metals in our tests, it missed measured formation enthalpies by 0.08 eV per atom and volumes by 2% on average. Its competing phases and elements may have used any of our builds. Put on one zero, their energies agreed within 0.13 meV per atom in nine of ten, but about one magnetic run in fifty ended in another state."}, "notes": ["A learned potential took the relaxation's first steps, and DFT finished it. No distortion of lower symmetry was looked for, except any that an order of spins or orbitals brings, so the crystal may be unstable against one.", "The values with spin–orbit coupling rest on a further run, with no atom moved and the spins started along c. All the others leave it out.", "The hull is built from a list of measured and predicted phases of these elements, in the same method. Most of those were relaxed by a learned potential and then loosely by DFT, which in a few left the potential's cell as it was.", "In our tests the cohesive energies of 22 transition metals missed by 0.4 eV per atom on average, and a compound carries its elements' errors in proportion.", "The states at the Fermi level are averaged over about 0.1 eV.", "The formation energy is relative to antiferromagnetic bcc Cr, antiferromagnetic δ-Mn (lower in r²SCAN than its usual form) and fcc Pt.", "Our list of phases has no other structure of this formula, so none was compared.", "r²SCAN puts the magnetic metals Cr, Fe and Co too low in energy beside many of their compounds, so one that has been made can seem unstable, most of all where that element is among its competing phases. In our tests, the formation energies of CoSb, Co₂P, Zr₂Co, HfCo₂, FeGe, FeSi and Cr₃Si lay about 0.1 to 0.2 eV per atom above measured ones, but those of Pt's alloys with Cr or Fe (CrPt₃, FePt, FePt₃ and Fe₃Pt) lay about as far below.", "r²SCAN can give a metal moments that are too large, or that the real one lacks, and can choose the wrong order.", "r²SCAN's large moments on Mn made several metals' volumes over 5% too large in our tests."], "structure": {"cell": {"a": 3.944, "c": 3.697}, "sites": [["Cr", "1a", 0, 0, 0], ["Mn", "2e", 0, 0.5, 0.5], ["Pt", "1c", 0.5, 0.5, 0]], "relaxed_in": "r²SCAN", "before_relaxation": {"source": "a calculated one from the Alexandria database", "space_group": "P4/mmm", "cell": {"a": 3.901, "c": 3.649}, "sites": [["Cr", "1a", 0, 0, 0], ["Mn", "2e", 0, 0.5, 0.5], ["Pt", "1c", 0.5, 0.5, 0]]}}, "values": {"formation_energy_eV_per_atom": -0.468, "energy_above_hull_meV_per_atom": 0, "cohesive_energy_eV_per_atom": 4.37, "band_gap_eV": 0.0, "states_at_fermi_level_per_eV_per_atom": 0.34, "unenhanced_sommerfeld_coefficient_mJ_per_K2_per_mol_of_atoms": 0.8, "density_g_per_cm3": 10.3, "volume_Å3_per_atom": 14.38, "magnetic_order": "ferrimagnetic", "kind_of_order_is_decided_in_this_method": true, "net_moment_μB_per_formula_unit": 4.0, "formation_energy_with_spin_orbit_eV_per_atom": -0.463, "band_gap_with_spin_orbit_eV": 0.0, "states_at_fermi_level_with_spin_orbit_per_eV_per_atom": 0.33, "dimensions_of_bonding": 3, "is_polar": false, "nearest_neighbours_Å": {"Cr–Mn": 2.7, "Mn–Pt": 2.7}, "neighbours": {"Cr": "8 Mn at 2.70 Å and 4 Pt at 2.79 Å [cuboctahedron]", "Mn": "4 Cr at 2.70 Å, 4 Pt at 2.70 Å and 4 Mn at 2.79 Å [cuboctahedron]", "Pt": "8 Mn at 2.70 Å and 4 Cr at 2.79 Å [cuboctahedron]"}, "shortest_distances_of_other_pairs_Å": {"Cr–Cr": 3.7, "Pt–Pt": 3.7}, "lowest_mixture_of_other_formulas": [{"formula": "Mn3Pt", "space_group": "I4/mmm", "share_of_atoms": 0.5, "formation_energy_eV_per_atom": -0.479, "structure_is_by_analogy": true}, {"formula": "MnPt", "space_group": "P4/mmm", "share_of_atoms": 0.25, "formation_energy_eV_per_atom": -0.76, "structure_is_from": "the Materials Project"}, {"formula": "Cr", "share_of_atoms": 0.25}], "energy_above_that_mixture_meV_per_atom": -39}, "run_times": {"relaxation_and_ground_state": ["The learned potential PET-OMat, first guess at the structure, which DFT may not use (4 atoms): 9 s on 4 vCPUs (AMD EPYC).", "r²SCAN single point (4 atoms, 180 k-points, spin-polarised): 67 s on 4 vCPUs (AMD EPYC).", "r²SCAN relaxation (4 atoms, 686 k-points, spin-polarised, 7 steps): 16 s on 4 vCPUs (AMD EPYC).", "r²SCAN relaxation, 3 runs (spin-polarised): from 14 s (8 atoms, 384 k-points, 6 steps) to 20 s (4 atoms, 3,456 k-points, 5 steps) on 16 vCPUs (AMD EPYC), summing to 51 s.", "r²SCAN single point, 10 runs (spin-polarised): from 8 s (4 atoms, 700 k-points, light settings) to 23 s (8 atoms, 810 k-points) on 4 vCPUs (AMD EPYC), summing to 2.3 min.", "r²SCAN single point (8 atoms, 384 k-points, spin-polarised, light settings): 9 s on 16 vCPUs (AMD EPYC).", "r²SCAN single point with band energies (4 atoms, 3,456 k-points, bands at 333 k-points, spin-polarised): 13 s on 16 vCPUs (AMD EPYC).", "r²SCAN single point with density of states (4 atoms, 2,662 k-points, spin-polarised): 27 s on 4 vCPUs (AMD EPYC).", "r²SCAN+SOC single point with density of states (4 atoms, 2,662 k-points): 29 s on 16 vCPUs (AMD EPYC).", "Together these used 44 vCPU-minutes."]}}